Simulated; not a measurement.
{"formula": "Ti2NbFe5B2", "space_group": "P4/mbm", "property": "relaxed structure and formation energy", "method": {"name": "r²SCAN", "program": "dft", "known_error": "On alloys and other crystals with few anions or none in our tests, it missed measured formation enthalpies by 0.05 eV per atom and volumes by 1.5% on average. Its competing phases and elements may have used any of our builds. Put on one zero, their energies agreed within 0.13 meV per atom in nine of ten, but about one magnetic run in fifty ended in another state."}, "notes": ["A learned potential took the relaxation's first steps, and DFT finished it. No distortion of lower symmetry was looked for, except any that an order of spins or orbitals brings, so the crystal may be unstable against one.", "The hull is built from a list of measured and predicted phases of these elements, in the same method. Most of those were relaxed by a learned potential and then loosely by DFT, which in a few left the potential's cell as it was.", "In our tests the cohesive energies of 22 transition metals missed by 0.4 eV per atom on average, and a compound carries its elements' errors in proportion.", "The states at the Fermi level are averaged over about 0.1 eV.", "A label such as Fe1 counts that element's sites, in the structure's order.", "Our list of phases has no other structure of this formula, so none was compared.", "r²SCAN puts the magnetic metals Cr, Fe and Co too low in energy beside many of their compounds, so one that has been made can seem unstable, most of all where that element is among its competing phases. In our tests, the formation energies of CoSb, Co₂P, Zr₂Co, HfCo₂, FeGe, FeSi and Cr₃Si lay about 0.1 to 0.2 eV per atom above measured ones, but those of Pt's alloys with Cr or Fe (CrPt₃, FePt, FePt₃ and Fe₃Pt) lay about as far below."], "caution": "Some of these results are doubtful; see the notes after them.", "structure": {"cell": {"a": 8.67, "c": 2.903}, "sites": [["Ti", "4g", 0.174, 0.674, 0], ["Nb", "2a", 0, 0, 0], ["Fe", "2c", 0, 0.5, 0.5], ["Fe", "8j", 0.0705, 0.2212, 0.5], ["B", "4g", 0.3797, 0.8797, 0]], "relaxed_in": "r²SCAN", "before_relaxation": {"source": "a calculated one from the Alexandria database", "space_group": "P4/mbm", "cell": {"a": 8.726, "c": 2.929}, "sites": [["Ti", "4g", 0.1739, 0.6739, 0], ["Nb", "2a", 0, 0, 0], ["Fe", "2c", 0, 0.5, 0.5], ["Fe", "8j", 0.0702, 0.222, 0.5], ["B", "4g", 0.3796, 0.8796, 0]]}}, "values": {"formation_energy_eV_per_atom": -0.234, "energy_above_hull_meV_per_atom": 202, "cohesive_energy_eV_per_atom": 5.38, "band_gap_eV": 0.0, "states_at_fermi_level_per_eV_per_atom": 0.42, "unenhanced_sommerfeld_coefficient_mJ_per_K2_per_mol_of_atoms": 0.98, "density_g_per_cm3": 7.45, "volume_Å3_per_atom": 10.91, "magnetic_order": "none", "dimensions_of_bonding": 3, "is_polar": false, "nearest_neighbours_Å": {"Fe–B": 2.04, "Nb–Fe": 2.48, "Ti–B": 2.52}, "neighbours": {"Ti": "3 B (1 at 2.52 and 2 at 2.59 Å), 10 Fe (2 at 2.58, 4 at 2.68 and 4 at 2.72 Å), 2 Ti at 2.90 Å and 2 Nb at 3.20 Å", "Nb": "8 Fe at 2.48 Å, 2 Nb at 2.90 Å and 4 Ti at 3.20 Å", "Fe1": "4 B at 2.07 Å, 6 Fe (4 at 2.49 and 2 at 2.90 Å) and 4 Ti at 2.58 Å", "Fe2": "2 B at 2.04 Å (90° apart), 2 Nb at 2.48 Å, 6 Fe at 2.49 to 2.90 Å and 4 Ti (2 at 2.68 and 2 at 2.72 Å)", "B": "6 Fe (4 at 2.04 and 2 at 2.07 Å) and 3 Ti (1 at 2.52 and 2 at 2.59 Å)"}, "lowest_mixture_of_other_formulas": [{"formula": "TiFe2", "space_group": "Fd-3m", "share_of_atoms": 0.45, "formation_energy_eV_per_atom": -0.218, "structure_is_by_analogy": true}, {"formula": "NbB", "space_group": "Cmcm", "share_of_atoms": 0.2, "formation_energy_eV_per_atom": -0.851, "structure_is_from": "the Materials Project"}, {"formula": "Fe", "share_of_atoms": 0.2}, {"formula": "TiB2", "space_group": "P6/mmm", "share_of_atoms": 0.15, "formation_energy_eV_per_atom": -1.115, "structure_is_from": "the Materials Project"}], "energy_above_that_mixture_meV_per_atom": 202}, "notes_on_the_results": {"notes": ["The formation energy is relative to ω-Ti (lower in r²SCAN than its usual form), bcc Nb, ferromagnetic bcc Fe and α-rhombohedral B.", "The TiFe₂ in the mixture lies 7 meV per atom below a measured form, which is in space group P6_3/mmc (COD 1539904).", "Weak moments appear on a coarse mesh of k-points, but not on the finest. That is from parallel spins. Another start keeps up to 1.21 μB on an atom in its final run, but isn't counted as lower."]}, "run_times": {"relaxation_and_ground_state": ["The learned potential PET-OMat, first guess at the structure, which DFT may not use (20 atoms): 9 s on 4 vCPUs (Intel Xeon).", "r²SCAN single point, 3 runs (20 atoms): from 41 s (40 k-points, spin-polarised) to 83 s (384 k-points) on 4 vCPUs (Intel Xeon), summing to 2.8 min.", "r²SCAN single point, 28 runs (spin-polarised): from 9 s (20 atoms, 162 k-points, light settings) to 2.3 min (40 atoms, 128 k-points, light settings) on 16 vCPUs, summing to 17 min.", "r²SCAN relaxation, 2 runs (20 atoms, spin-polarised, 6 steps): 26 s (144 k-points) and 63 s (162 k-points) on 16 vCPUs (Intel Xeon).", "r²SCAN single point, 2 runs (20 atoms, spin-polarised, light settings): 27 s (162 k-points) and 43 s (180 k-points) on 16 vCPUs.", "r²SCAN single point with band energies (20 atoms, 224 k-points, bands at 125 k-points): 14 s on 16 vCPUs (AMD EPYC).", "Together these used 5.6 vCPU-hours."]}}